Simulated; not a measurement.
{"formula": "Sc2Au2GeSi", "space_group": "Pm", "property": "Mössbauer parameters", "of": {"nucleus": "197Au"}, "method": {"name": "r²SCAN", "program": "dft", "known_error": "Those of linear gold(I) were 11 to 38% too small, and those of square-planar gold(III) up to 1.9 mm/s off, most of all where the measured one is near zero."}, "notes": ["Spin–orbit coupling is left out, which can move the gradients at and beside Au. In our tests it moved some heavy elements' by next to nothing, and Bi's in Bi₂Se₃ by over half.", "Where the asymmetry is near 1, the signs and Vzz's axis say little.", "The line was fitted to shifts from −1.47 to +2.45 mm/s, so one outside that range may be further off.", "The remaining notes are on the crystal's structure and ground state.", "The ground state's band edges weren't searched for again with spin–orbit coupling, so its gap with that may be too wide. The ground state's two gaps alone don't show whether spin–orbit coupling has inverted the bands.", "In an intermetallic compound, boride, carbide or silicide of a transition metal, the gap in r²SCAN can be too wide as well as too narrow.", "With spin–orbit coupling a gap in r²SCAN is usually too narrow, unless the bands are inverted, so it needn't be nearer the real one than the gap without."], "structure": {"cell": {"a": 10.73, "b": 4.38, "c": 10.731, "beta": 109.47}, "sites": [["Sc", "1a", 0, 0, 0], ["Sc", "1a", 0.2458, 0, 0.7461], ["Sc", "1a", 0.4953, 0, 0.4972], ["Sc", "1a", 0.7422, 0, 0.2465], ["Sc", "1b", 0.1192, 0.5, 0.3755], ["Sc", "1b", 0.3704, 0.5, 0.1206], ["Sc", "1b", 0.6247, 0.5, 0.8731], ["Sc", "1b", 0.869, 0.5, 0.6209], ["Au", "1a", 0.2492, 0, 0.4973], ["Au", "1a", 0.4932, 0, 0.2502], ["Au", "1a", 0.7529, 0, 0.0026], ["Au", "1a", 0.9956, 0, 0.7474], ["Au", "1b", 0.1224, 0.5, 0.1296], ["Au", "1b", 0.3727, 0.5, 0.8668], ["Au", "1b", 0.6163, 0.5, 0.6182], ["Au", "1b", 0.864, 0.5, 0.3673], ["Ge", "1a", 0.4971, 0, 0.9971], ["Ge", "1a", 0.7459, 0, 0.7478], ["Ge", "1a", 0.9944, 0, 0.4965], ["Ge", "1b", 0.1221, 0.5, 0.8738], ["Si", "1a", 0.2458, 0, 0.2486], ["Si", "1b", 0.3708, 0.5, 0.6217], ["Si", "1b", 0.6185, 0.5, 0.3713], ["Si", "1b", 0.8723, 0.5, 0.1235]], "relaxed_in": "r²SCAN", "starting_structure": "a calculated one from the Open Quantum Materials Database"}, "values": {"sites": {"Au1": {"isomer_shift_mm_per_s": null, "quadrupole_splitting_mm_per_s": 0.75, "Vzz_1e21_V_per_m2": 7.06, "asymmetry": 0.11, "Vzz_axis": "along a (along its bonds to Ge and Sc)"}, "Au2": {"isomer_shift_mm_per_s": null, "quadrupole_splitting_mm_per_s": 0.72, "Vzz_1e21_V_per_m2": 6.71, "asymmetry": 0.29, "Vzz_axis": "along its bonds to Ge and Sc"}, "Au3": {"isomer_shift_mm_per_s": null, "quadrupole_splitting_mm_per_s": -0.88, "Vzz_1e21_V_per_m2": -7.25, "asymmetry": 0.94, "Vzz_axis": "along b"}, "Au4": {"isomer_shift_mm_per_s": null, "quadrupole_splitting_mm_per_s": -0.07, "Vzz_1e21_V_per_m2": -0.65, "asymmetry": 0.41, "Vzz_axis": "at 14° to its shortest bond (to Ge)"}, "Au5": {"isomer_shift_mm_per_s": null, "quadrupole_splitting_mm_per_s": 0.87, "Vzz_1e21_V_per_m2": 8.16, "asymmetry": 0.12, "Vzz_axis": "along c (along its bonds to Ge and Sc)"}, "Au6": {"isomer_shift_mm_per_s": null, "quadrupole_splitting_mm_per_s": -0.76, "Vzz_1e21_V_per_m2": -7.16, "asymmetry": 0.15, "Vzz_axis": "along c (along its bonds to Sc and Si)"}, "Au7": {"isomer_shift_mm_per_s": null, "quadrupole_splitting_mm_per_s": 0.78, "Vzz_1e21_V_per_m2": 6.39, "asymmetry": 0.99}, "Au8": {"isomer_shift_mm_per_s": null, "quadrupole_splitting_mm_per_s": -0.86, "Vzz_1e21_V_per_m2": -7.14, "asymmetry": 0.93, "Vzz_axis": "at 32° to its shortest bond (to Si)"}}}, "ground_state": {"method": "r²SCAN", "program": "dft", "energy_above_hull_meV_per_atom": 38, "magnetic_order": "none"}, "notes_on_the_results": {"notes": ["The parameters are for atoms at rest. Velocities are for the γ ray of 77.3 keV. The splitting has the sign of eQVzz, for the ground level's tabulated quadrupole moment Q of +547 mb (Stone, IAEA, INDC(NDS)-0833, 2021). A site's number counts its element's sites in the structure's order.", "At Au1 the isomer shift comes out as +5.20 mm/s.", "At Au2 the isomer shift comes out as +5.18 mm/s.", "At Au3 the isomer shift comes out as +5.15 mm/s.", "At Au4 the isomer shift comes out as +5.06 mm/s.", "At Au5 the isomer shift comes out as +5.17 mm/s.", "At Au6 the isomer shift comes out as +5.11 mm/s.", "At Au7 the isomer shift comes out as +5.18 mm/s.", "At Au7 the asymmetry is so near 1 that the quadrupole splitting and Vzz have no sign.", "At Au8 the isomer shift comes out as +5.17 mm/s.", "By Löwdin's projections in the DFT code, Au3's d orbitals hold 9.47 electrons, and dxy + dx²−y² − (dxz + dyz)/2 − dz² is 0.00, with z along the axis of Vzz; Au5's d orbitals hold 9.47 electrons, and dxy + dx²−y² − (dxz + dyz)/2 − dz² is 0.00, with z along the axis of Vzz; Au6's d orbitals hold 9.48 electrons, and dxy + dx²−y² − (dxz + dyz)/2 − dz² is 0.00, with z along the axis of Vzz. These counts move charge from anions to cations, so they compare only between sites with like neighbours, and to about 0.03 electron. A positive imbalance makes Vzz more positive, but uneven p orbitals, which aren't counted, often outweigh it.", "The isomer shift is against a source in Pt, from the density at the nucleus by a straight line that is fitted to the measured shifts of 12 sites. It misses those by nearly a fifth of their range, so the shift isn't given as a value."]}, "run_times": {"this_property": ["r²SCAN single point with electric field gradients (24 atoms, 84 k-points): 80 s on 4 vCPUs (Intel Xeon).", "r²SCAN single point (24 atoms, 84 k-points): 58 s on 16 vCPUs (Intel Xeon).", "Together these used 21 vCPU-minutes."]}}